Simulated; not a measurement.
{"formula": "SrTeO3", "space_group": "P2_1/c", "property": "lattice thermal conductivity", "of": {"temperature_K": 600}, "method": {"name": "the phonons' Boltzmann equation with three-phonon, four-phonon and isotope scattering, and wave-like tunnelling between branches, on forces from r²SCAN", "program": "The DFT code, phono3py 4.13 and FourPhonon 1.3, with our own scripts for the force constants", "known_error": "In our test of r²SCAN near 300 K on 7 crystals with such strongly damped phonons, it was typically a factor of 1.4 from the measured value, and mostly too low."}, "notes": ["The crystal is taken as perfectly ordered, and any mixing of its elements on one kind of site, as in a solid solution, would usually lower the conductivity, and greatly if their masses differ widely.", "The conductivity is a mean over directions, for the perfect lattice as it is at 0 K, whether or not that survives to this temperature.", "The force constants were fitted to the forces in 70 randomly displaced supercells, with Born charges found by perturbation theory with r²SCAN.", "The strongest bonds set the cubic forces' share, which says little of a loosely held atom.", "The carriers' medians are weighted by the heat that each mode carries, and that of the free path needn't be the product of the other two. These medians follow whichever modes still carry the heat, so more scattering can raise them.", "Branches are counted from the lowest at each wavevector.", "The phonons' mesh has 343 wavevectors, and a listed mode's share of the heat is that of all its equivalent wavevectors together. The modes nearest Γ also stand for the longer waves that the mesh misses, so their shares, and those of the lowest frequencies, depend on the mesh. The four-phonon rates are sampled at random, so the lifetime and share of a mode that is scattered mostly that way can be far off.", "Tunnelling between branches is in the conductivity, and is left out of the shares of the heat and of the medians.", "The grains' walls are taken to scatter every phonon. The values by axis within one grain have the bulk crystal's tunnelling.", "Wavevectors q are in the reciprocal axes of the conventional cell.", "The values leave out spin–orbit coupling.", "The remaining notes are on the crystal's structure and ground state.", "The gap in r²SCAN is typically 20 to 30% too narrow, by our tests."], "caution": "Some of these results are doubtful; see the notes after them.", "structure": {"cell": {"a": 6.796, "b": 7.238, "c": 8.716, "beta": 126.73}, "sites": [["Sr", "4e", 0.139, 0.1286, 0.3695], ["Te", "4e", 0.372, 0.6689, 0.6048], ["O", "4e", 0.0881, 0.6839, 0.9799], ["O", "4e", 0.2221, 0.0297, 0.9368], ["O", "4e", 0.394, 0.5899, 0.8189]], "relaxed_in": "r²SCAN", "starting_structure": "a calculated one from the Materials Project"}, "values": {"conductivity_W_per_m_K": 1.1, "conductivity_by_axis_W_per_m_K": {"a": 0.93, "b": 1.3, "c": 1.2}, "principal_conductivities_W_per_m_K": [0.88, 1.3, 1.3], "isotopically_pure_conductivity_W_per_m_K": 1.2, "conductivity_in_100_nm_grains_W_per_m_K": 1.0, "conductivity_by_axis_within_one_100_nm_grain_W_per_m_K": {"a": 0.84, "b": 1.2, "c": 1.1}, "frequency_below_which_heat_is_carried_in_100_nm_grains_cm-1": {"50%": 42, "90%": 145}, "percent_of_heat_by_the_lowest_three_branches_in_100_nm_grains": 70, "lattice_thermal_diffusivity_mm2_per_s": 0.51, "isochoric_heat_capacity_MJ_per_m3_K": 2.26, "heat_carriers": {"median_free_path_nm": 8.3, "median_speed_km_per_s": 2.2, "median_lifetime_ps": 3.5, "percent_of_heat_capacity_that_carries_half_the_heat": 0.75}, "frequency_below_which_heat_is_carried_cm-1": {"50%": 41, "90%": 128}, "percent_of_heat_by_frequency_cm-1": {"0 to 50": 64, "50 to 100": 22, "100 to 150": 6, "150 to 200": 2, "200 to 250": 1, "250 to 300": 0, "over 300": 5}, "percent_of_heat_by_branch": {"1": 30, "2": 25, "3": 20, "4": 3, "5": 1, "6": 1, "7 to 60": 20}, "modes_that_carry_the_most_heat": [{"branch": 1, "at": "q = (1/7, 0, −1/7)", "equivalent_wavevectors": 2, "frequency_cm-1": 11, "speed_km_per_s": 2.3, "lifetime_ps": 35, "percent_of_heat": 3.2}, {"branch": 3, "at": "q = (0, 1/7, 0)", "equivalent_wavevectors": 2, "frequency_cm-1": 32, "speed_km_per_s": 4.6, "lifetime_ps": 8.3, "percent_of_heat": 2.9}, {"branch": 1, "at": "q = (1/7, 1/7, −1/7)", "equivalent_wavevectors": 4, "frequency_cm-1": 19, "speed_km_per_s": 2.2, "lifetime_ps": 17, "percent_of_heat": 2.5}, {"branch": 2, "at": "q = (0, 1/7, 0)", "equivalent_wavevectors": 2, "frequency_cm-1": 17, "speed_km_per_s": 2.5, "lifetime_ps": 22, "percent_of_heat": 2.3}, {"branch": 3, "at": "q = (1/7, 0, −1/7)", "equivalent_wavevectors": 2, "frequency_cm-1": 29, "speed_km_per_s": 3.9, "lifetime_ps": 8.1, "percent_of_heat": 2.1}, {"branch": 1, "at": "q = (0, 0, 1/7)", "equivalent_wavevectors": 2, "frequency_cm-1": 12, "speed_km_per_s": 2.1, "lifetime_ps": 30, "percent_of_heat": 2.1}, {"branch": 2, "at": "q = (0, 0, 1/7)", "equivalent_wavevectors": 2, "frequency_cm-1": 16, "speed_km_per_s": 2.3, "lifetime_ps": 21, "percent_of_heat": 1.9}, {"branch": 3, "at": "q = (0, 1/7, 1/7)", "equivalent_wavevectors": 4, "frequency_cm-1": 41, "speed_km_per_s": 4.0, "lifetime_ps": 4.0, "percent_of_heat": 1.9}], "heat_capacity_weighted_anharmonic_linewidth_percent_of_frequency": 7.6, "cubic_forces_at_classical_thermal_displacements_percent_of_harmonic": 24, "four_phonon_percent_of_heat_carrying_phonons_scattering": 21, "tunnelling_percent_of_conductivity": 35}, "ground_state": {"method": "r²SCAN", "program": "dft", "energy_above_hull_meV_per_atom": 0, "magnetic_order": "none"}, "notes_on_the_results": {"notes": ["The direction of the lowest principal value lies 17° from the normal to b and c.", "The conductivity would be 22% higher without four-phonon scattering, and unchanged in the relaxation-time approximation.", "Our own correction for the longest sound waves, which phono3py's mesh samples poorly, gives 10% of the conductivity.", "Tunnelling isn't calculated again for the mean values without four-phonon scattering, with one isotope of each element and in grains, but is held at 0.40 W/(m K).", "By the fitted force constants, the lowest optical mode at Γ is 62 cm⁻¹, with 48% of its kinetic energy on Te, 36% on Sr and 16% on O; and the lowest mode of the waves that double the cell, at q = (1/2, 0, 1/2), is 38 cm⁻¹, with 46% of its kinetic energy on Te, 35% on Sr and 19% on O. Under 40 cm⁻¹ the fit can be off by tens of cm⁻¹, and can hide a weak instability.", "At 600 K its phonons are strongly damped. Heat then also shifts their frequencies, which is left out, and can change the value by a third or more.", "A separate calculation of its harmonic spectrum, by frozen waves, found no imaginary mode at its own wavevectors."]}, "run_times": {"this_property": ["Drawing of randomly displaced supercells: 2 s on 4 vCPUs (AMD EPYC).", "r²SCAN single point, 62 runs: from 10 s (100 atoms, 2 k-points) to 32 s (100 atoms, 2×2×2 k-mesh) on 16 vCPUs (AMD EPYC), summing to 17 min.", "r²SCAN single point, 12 runs: from 20 s to 36 s (both of those: 60 atoms, 4 k-points) on 4 vCPUs (AMD EPYC), summing to 4.8 min.", "r²SCAN DFPT permittivity and Born charges with their ground state (20 atoms, 36 k-points, further k-points of its own for the field's response): 17 s on 16 vCPUs (AMD EPYC).", "phono3py and FourPhonon, phonon Boltzmann transport with three-phonon scattering and randomly sampled four-phonon processes, after a fit of force constants to given forces (20 atoms, 343 three-phonon q-points): 5.5 min on 16 vCPUs (Intel Xeon).", "Together these used 6.3 vCPU-hours."]}}